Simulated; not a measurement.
{"formula": "Cs2MnBr5", "space_group": "P4/mmm", "property": "magnetic ground state among collinear orders", "method": {"name": "r²SCAN+U+rVV10 (U = 1.7 eV on Mn)", "program": "dft", "known_error": "On oxides and halides with a U in our tests, it told rightly whether a magnet has a net moment or is an antiferromagnet in 158 of 184, missed measured ordered moments by 0.3 μB on average, and gave an order to 10 of 11 that really have none. Its competing phases and elements may have used any of our builds. Put on one zero, their energies agreed within 0.13 meV per atom in nine of ten, but about one magnetic run in fifty ended in another state."}, "notes": ["The moments are spins alone, and a site's is that within a sphere whose radius is about 0.4 of its atom's shortest bond.", "A label such as Br2 counts that element's sites, in the structure's order.", "In our tests on five chlorides and bromides, the gap in r²SCAN with a U was up to 1.5 eV too narrow."], "caution": "Some of these results are doubtful; see the notes after them.", "structure": {"cell": {"a": 7.379, "c": 5.446}, "sites": [["Cs", "2e", 0, 0.5, 0.5], ["Mn", "1a", 0, 0, 0], ["Br", "1b", 0, 0, 0.5], ["Br", "4j", 0.2396, 0.2396, 0]], "relaxed_in": "r²SCAN+U+rVV10 (U = 1.7 eV on Mn)", "starting_structure": "a calculated one, made by putting other elements into a structure from the Materials Project or the Crystallography Open Database and relaxing it with the learned potential PET-OMat"}, "values": {"magnetic_order": "antiferromagnetic", "kind_of_order_is_decided_in_this_method": true, "net_moment_μB_per_formula_unit": 0.0, "site_moments_μB": {"Mn": [4.0, -4.0], "Br2": [0.06, -0.06]}, "list_of_orders": [{"order": "the ground state's order (spins opposed in all of the Mn–Mn pairs at 5.37 Å and all at 7.40 Å)", "energy_meV_per_magnetic_atom": -20}, {"order": "spins opposed in all of the Mn–Mn pairs at 5.37 Å and 3/4 at 7.40 Å", "energy_meV_per_magnetic_atom": -18.1}, {"order": "spins opposed in all of the Mn–Mn pairs at 5.37 Å and half at 7.40 Å", "energy_meV_per_magnetic_atom": -16.3}, {"order": "spins opposed in all of the Mn–Mn pairs at 5.37 Å and 1/4 at 7.40 Å", "energy_meV_per_magnetic_atom": -15.3}, {"order": "parallel spins", "energy_meV_per_magnetic_atom": 0}]}, "ground_state": {"method": "r²SCAN+U+rVV10", "program": "dft", "energy_above_hull_meV_per_atom": 36}, "notes_on_the_results": {"notes": ["By their coarse meshes of k-points, the list's energies can be several meV off.", "Spins are opposed in all of the Mn–Mn pairs at 5.45 Å and in all at 7.38 Å. The spins form alternating (111) layers, 3.8 Å apart. The pairs that Br bridges at over 140° are Mn–Br–Mn at 5.45 Å (180°), all opposed.", "This is the lowest state found from eight collinear starts. The list's distances and energies, per Mn, are from rougher runs with fewer k-points, on the structure relaxed from parallel spins. With the two compared states relaxed and with the full k-points, this state lies 22 meV per Mn below parallel spins. The list leaves out further states, from −10.0 up. In the list, the state at 0 is a metal.", "The electrons with a U may settle in several states, and this is the lowest that a search found in this cell."]}}